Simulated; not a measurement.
{"formula": "C3H9In", "space_group": "R-3", "property": "refractive index and optical absorption", "method": {"name": "r²SCAN+rVV10 by independent particles, moved to HSE06's gap, without excitons, local fields, phonons or spin–orbit coupling", "program": "dft", "known_error": "In our tests on three crystals of molecules or rare-gas atoms the refractive index was 6 to 9% too high, partly because their relaxed cells are denser than the measured ones."}, "notes": ["The onsets rest on HSE06's gap, which is too narrow in such crystals, and leave out excitons, which lower a real edge and so take back much of that error, or reverse it. In our two tests, that gap lay 0.3 and 0.4 eV above the measured edge of absorption.", "The remaining notes are on the crystal's structure and ground state.", "In a crystal of molecules, the gap in r²SCAN+rVV10 was typically 35 to 45% narrower than by G₀W₀ in our tests."], "values": {"refractive_index_at_long_wavelengths": 1.64, "electronic_permittivity": 2.7, "refractive_index_at_589_nm": 1.68, "refractive_index_at_589_nm_by_polarisation": {"across c": 1.68, "along c": 1.67}, "birefringence_at_long_wavelengths": 0.003, "birefringence_at_589_nm": 0.005, "abbe_number": 28, "onset_of_direct_absorption_at_1_per_μm_eV": 5.17, "onset_above_band_gap_eV": 0.16, "onset_of_direct_absorption_at_10_per_μm_eV": 5.38, "direct_absorption_at_589_nm_per_μm": 0, "efficiency_of_an_ideal_solar_cell_0.5_μm_thick_by_direct_absorption_percent": 0.0}, "structure": {"cell": {"a": 21.79, "c": 6.295}, "sites": [["In", "18f", 0.0279, 0.2231, 0.1689], ["C", "18f", 0.008, 0.4149, 0.6716], ["C", "18f", 0.0598, 0.2134, 0.4881], ["C", "18f", 0.0604, 0.8651, 0.9996], ["H", "18f", -0.0007, 0.55, 0.4355], ["H", "18f", 0.0082, 0.3724, 0.5801], ["H", "18f", 0.0177, 0.2019, 0.6024], ["H", "18f", 0.0344, 0.607, 0.2102], ["H", "18f", 0.0418, 0.8959, 0.0871], ["H", "18f", 0.0706, 0.5109, 0.2014], ["H", "18f", 0.0721, 0.1707, 0.4944], ["H", "18f", 0.0818, 0.8415, 0.1089], ["H", "18f", 0.099, 0.8973, 0.8786]], "relaxed_in": "r²SCAN+rVV10", "starting_structure": "a measured one from the Crystallography Open Database"}, "ground_state": {"method": "r²SCAN+rVV10", "program": "dft", "energy_above_hull_meV_per_atom": 160, "magnetic_order": "none"}, "notes_on_the_results": {"notes": ["Every transition is moved up by 0.77 eV, which makes the least direct gap 5.06 eV, as in HSE06. The band gap in HSE06 is 5.01 eV, and without phonons nothing is absorbed between the two.", "The transition across r²SCAN+rVV10's least direct gap, at Γ, is weak: its Kane energy 2|p|²/m is 0.07 eV, as a mean over polarisations (0.00 across c and 0.21 along c). The first transition at that point whose mean Kane energy is 1 eV or more lies 0.17 eV higher.", "The polarisations' onsets lie close together: their spread, from where one reaches 1 per μm to where all do, is 0.01 eV.", "Up to 12 eV, the mean ε₂, smoothed by 0.1 eV, has a peak of 4.2 at 6.0 eV.", "The remaining notes are on the crystal's structure and ground state.", "Its volume ends 6% smaller than in the measured structure from which it began. The calculation leaves out thermal and zero-point expansion."]}, "run_times": {"this_property": ["HSE06 single point with band energies (78 atoms, 7 k-points, bands at 4 k-points): 30 s on 32 vCPUs (Intel Xeon).", "r²SCAN+rVV10 single point with independent-particle optics (78 atoms, 20 k-points, 302 bands, k·p interpolation between the k-points): 35 s on 16 vCPUs (AMD EPYC).", "r²SCAN+rVV10 single point with independent-particle optics (78 atoms, 20 k-points, 1 k-point for the optics, 122 empty bands): 34 s on 16 vCPUs (AMD EPYC).", "Together these used 34 vCPU-minutes."]}}